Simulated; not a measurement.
{"formula": "Bi3NF6", "space_group": "Pbcm", "property": "dielectric response", "method": {"name": "r²SCAN perturbation theory, at 0 K", "program": "dft", "known_error": "In our tests of r²SCAN on salts of Pb or Bi, without spin–orbit coupling, the static permittivity was typically 17% from the measured one and up to 68% (12 crystals), and no electronic permittivity under 10 was compared with a measurement."}, "notes": ["The indices and the reflectance, at normal incidence, hold well below the gap and above the vibrations, and the polarisability is by Clausius and Mossotti's relation. A single permittivity is a mean over directions, and the single index and the reflectance follow from the mean electronic permittivity. The principal indices are listed lowest first, and the birefringence is their spread.", "Tensors have x along a and y in the plane of a and b, and a Born tensor is that of the atom at its site's listed position, with a row for each direction of the field. An element's sites are numbered in the structure's order.", "The listed frequencies are harmonic, at Γ and transverse, with each degenerate set given once. Stability away from Γ wasn't calculated.", "The remaining notes are on the crystal's structure and ground state.", "Without spin–orbit coupling, the gap in r²SCAN of a compound of Pb, Bi or Po can be far wider than the real one, as it is in PbTe and Bi₂Te₃.", "With spin–orbit coupling a gap in r²SCAN is usually too narrow, so it needn't be nearer the real one than the gap without."], "caution": "The crystal's structure or ground state is in some doubt; see the notes after the results.", "structure": {"cell": {"a": 5.791, "b": 5.712, "c": 18.61}, "sites": [["Bi", "4d", 0.2187, 0.0293, 0.25], ["Bi", "8e", 0.2968, 0.0098, 0.5685], ["N", "4c", 0.5133, 0.25, 0], ["F", "4c", 0.0087, 0.25, 0], ["F", "4d", 0.3908, 0.3795, 0.25], ["F", "8e", 0.028, 0.736, 0.1784], ["F", "8e", 0.3742, 0.047, 0.1281]], "relaxed_in": "r²SCAN", "starting_structure": "a calculated one from the Materials Project"}, "values": {"static_permittivity": 26.1, "electronic_permittivity": 3.89, "ionic_permittivity": 22.2, "refractive_index": 1.97, "principal_refractive_indices": [1.913, 1.947, 2.054], "birefringence": 0.141, "reflectance_below_the_gap": 0.107, "electronic_polarisability_Å3_per_formula_unit": 18.0, "static_permittivity_tensor": [[25.4, 0, 0], [0, 34.5, 0], [0, 0, 18.3]], "electronic_permittivity_tensor": [[3.79, 0, 0], [0, 4.22, 0], [0, 0, 3.66]], "born_charges_e": [{"site": "Bi1", "mean": 4.95, "tensor": [[4.88, 0.4, 0], [-0.1, 4.71, 0], [0, 0, 5.25]]}, {"site": "Bi2", "mean": 3.64, "tensor": [[3.84, -0.12, -0.1], [-0.11, 4.0, -0.09], [-0.19, -0.03, 3.09]]}, {"site": "N", "mean": -2.46, "tensor": [[-1.86, 0, 0], [0, -3.67, 0.02], [0, 0.08, -1.85]]}, {"site": "F1", "mean": -1.64, "tensor": [[-2.58, 0, 0], [0, -1.46, -0.16], [0, -0.15, -0.89]]}, {"site": "F2", "mean": -1.56, "tensor": [[-1.89, -1.02, 0], [-1.05, -1.88, 0], [0, 0, -0.9]]}, {"site": "F3", "mean": -1.69, "tensor": [[-1.66, -0.65, 0.24], [-0.58, -1.64, -0.13], [0.26, -0.08, -1.76]]}, {"site": "F4", "mean": -1.6, "tensor": [[-1.45, 0.11, 0.85], [0.29, -1.21, 0.09], [1.06, 0.13, -2.13]]}], "infrared_active_frequencies_cm-1": [25, 40, 50, 51, 57, 72, 74, 86, 86, 93, 99, 108, 115, 116, 127, 135, 136, 149, 153, 155, 167, 168, 172, 180, 194, 197, 216, 217, 235, 236, 251, 295, 298, 326, 339, 348, 355, 424, 454, 454, 459, 536, 590, 602], "permittivity_that_each_adds": [0.17, 1.76, 0.0, 1.01, 0.23, 0.32, 1.1, 0.0, 0.03, 1.61, 0.08, 2.23, 1.59, 0.0, 1.92, 0.04, 0.01, 0.43, 3.95, 0.16, 1.04, 0.02, 0.07, 0.99, 0.0, 0.67, 1.17, 0.2, 0.0, 0.01, 0.35, 0.13, 0.07, 0.01, 0.03, 0.14, 0.02, 0.0, 0.0, 0.49, 0.01, 0.06, 0.03, 0.01], "other_optical_frequencies_cm-1": [34, 36, 36, 55, 55, 57, 59, 65, 65, 80, 80, 85, 88, 88, 96, 100, 106, 110, 110, 116, 117, 120, 129, 131, 137, 140, 146, 149, 152, 158, 159, 162, 163, 163, 167, 169, 172, 175, 181, 184, 190, 191, 194, 210, 213, 219, 224, 230, 230, 235, 235, 235, 246, 278, 282, 285, 297, 326, 327, 338, 350, 352, 355, 419, 419, 458, 460, 460, 493, 494, 536, 647, 647], "highest_polar_longitudinal_frequency_cm-1": 608}, "ground_state": {"method": "r²SCAN", "program": "dft", "energy_above_hull_meV_per_atom": 66, "magnetic_order": "none"}, "notes_on_the_results": {"notes": ["Of the 22.2 that the ions add to the mean permittivity, 3.95 comes from the vibration at 153 cm⁻¹ (kinetic energy 75% F and 25% Bi), 2.23 from that at 108 cm⁻¹ (81% F and 19% Bi) and 1.92 from that at 127 cm⁻¹ (86% F and 13% Bi). The lowest vibration that adds 0.1 or more is at 25 cm⁻¹ (92% Bi), and adds 0.17. The polar vibrations' mean frequency, weighted by what each adds and taken over inverse squares, is 86 cm⁻¹.", "The lowest optical vibration's kinetic energy is 92% Bi, and the highest one's 97% N.", "The structure's symmetry forbids piezoelectricity.", "The remaining notes are on the crystal's structure and ground state.", "The ground state's band edges weren't searched for again with spin–orbit coupling, so its gap with that may be too wide."]}, "run_times": {"this_property": ["r²SCAN DFPT Γ-point phonons, permittivity and Born charges with their ground state (40 atoms, 18 k-points, further k-points of its own for the field's response): 3.0 min on 16 vCPUs (AMD EPYC)."]}}